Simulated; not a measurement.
{"formula": "PbTiO3", "space_group": "Imma", "property": "orbital make-up of the electronic states", "method": {"name": "r²SCAN, with Löwdin's projections of the states", "program": "our DFT code", "known_error": "In our tests on 61 crystals, our DFT code and VASP agreed within 0.05 eV on a centre and 1 point on a share nine times in ten, but another choice of orbitals often changes a share by 10 to 60% of itself, and typically moves a centre by 0.1 eV, or by 0.3 for an early metal's d and 0.7 for a metal's p."}, "notes": ["Our DFT code projects the states on free atoms' orbitals, made orthogonal by Löwdin's method, and our own script averages over energy, so counts and shares are approximate.", "A shell's centre is the mean energy of the middle 80% of its filled states, over all its element's atoms, and its marks are the means around their 10% and 90% points. Its count includes its share of the bonds, so a formally empty shell has one too.", "What a shell has below the lowest energy that is counted, as in the 2s bands of N, O and F, is left out, so its count can be short.", "Energies are from the valence-band top, and states are counted down to −12 eV, or −17 for Pb 6s. A shell may have gaps between its marks, so its centre is a mean and needn't be a level. Weight in a distant band can pull a mark far out, and the centre too.", "The shares of the highest filled and the lowest empty state are means over any states that are degenerate with them. Those within 0.3 eV can differ, since a flatter band nearby can outweigh that state.", "The rest of the states lies in shells that aren't named, such as most elements' outer s, or in no orbital, as between the atoms. Most metals' empty p shells aren't projected on, so their neighbours' counts and shares take in part of that weight.", "These states are calculated without spin–orbit coupling, which would split Pb 6p.", "The remaining notes are on the crystal's structure and ground state.", "A real form can lie above another if it is made at high pressure or temperature. DFT can also misrank two forms, as r²SCAN puts rutile above anatase, and hcp Co above bcc.", "The gap in r²SCAN is typically 20 to 30% too narrow, by our tests."], "caution": "The crystal's structure or ground state is in some doubt; see the notes after the results.", "values": {"filled_shells": {"Pb 6s": {"electrons_per_atom": 1.9, "centre_eV": -5.66, "lower_mark_eV": -7.6, "upper_mark_eV": -1.0}, "Pb 6p": {"electrons_per_atom": 0.8, "centre_eV": -3.71, "lower_mark_eV": -5.2, "upper_mark_eV": -1.7}, "Ti 3d": {"electrons_per_atom": 1.9, "centre_eV": -3.76, "lower_mark_eV": -5.5, "upper_mark_eV": -1.8}, "O 2p": {"electrons_per_atom": 4.9, "centre_eV": -2.73, "lower_mark_eV": -4.9, "upper_mark_eV": -0.9}}, "shares_within_0.3_eV_of_the_valence_band_top_percent": {"O 2p": 71, "Pb 6s": 25, "Ti 3d": 1, "Pb 6p": 1, "the rest": 1}, "shares_within_0.3_eV_of_the_conduction_band_bottom_percent": {"Ti 3d": 96, "O 2p": 4}, "shares_of_the_highest_filled_state_percent": {"O 2p": 73, "Pb 6s": 26, "the rest": 1}, "shares_of_the_lowest_empty_state_percent": {"Ti 3d": 100}}, "structure": {"cell": {"a": 5.564, "b": 7.861, "c": 5.57}, "sites": [["Pb", "4e", 0, 0.25, 0.4992], ["Ti", "4a", 0, 0, 0], ["O", "4e", 0, 0.25, 0.9778], ["O", "8g", 0.25, 0.0114, 0.25]], "relaxed_in": "r²SCAN", "starting_structure": "a calculated one from the Open Quantum Materials Database"}, "ground_state": {"method": "r²SCAN", "program": "our DFT code", "energy_above_hull_meV_per_atom": 29, "magnetic_order": "none"}, "notes_on_the_results": {"notes": ["The remaining notes are on the crystal's structure and ground state.", "The crystal's relaxation began in space group Pnma with 20 atoms in the primitive cell, and ended within 0.03 Å of the higher symmetry of space group Imma.", "The crystal lies 29 meV per atom above another structure of this formula, a measured one (COD 2107521) in space group P4mm."]}, "run_times": {"this_property": ["Our DFT code, r²SCAN single point with density of states (10 atoms, 7×7×7 k-mesh, 14×14×14 k-mesh for the density of states): 14 s on 16 vCPUs (AMD EPYC)."]}}